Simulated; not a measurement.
{"series": "on β-Si₃N₄(0001) with 6.0 NH₂ and 6.0 NH per nm²: Si₂Cl₆ loses one Cl after another, the first as it arrives from the gas", "what_changes": "the number of ligands already lost", "about": "These values are gathered from the members' own records, and the series may have further members that aren't given here. A pair of members is compared in the methods that have both. The methods disagree on it if two put it in opposite orders, each by more than any stated margin, and it's otherwise too close to tell if one is within that margin. Signs are counted likewise. A percentage is null where the mean size is within the margin. Agreement between methods doesn't show that they're right.", "quantities": [{"quantity": "the barrier from the lowest earlier minimum on the surface to the saddle, in eV", "methods_and_checks": ["Plane-wave PAW DFT on slabs in the DFT code, with no zero-point terms. A learned potential proposed the structures, r²SCAN+rVV10 converged them, and any other method is a single point on those. This sort of step missed our check against measurements. Against 4 measured apparent activation energies, of silanes with silica's OH and of water with Al–CH₃, with zero-point terms added, r²SCAN+rVV10 was off by 0.27 eV on average (31% of their mean size), and too low in 2. On the same structures the error was 0.26 eV (30%) in HSE06-D3(BJ), 0.28 eV (33%) in rev-vdW-DF2, 0.48 eV (56%) in RPBE. Of 5 differences over 0.3 eV between those cases, r²SCAN+rVV10 had the right sign in 3, and was off by 0.45 eV (55%) on average. One reference was measured in supercritical CO₂, and one is our slope through two measured rates. No barrier of a metal precursor, or on a nitride, was checked. As a rough test of energies, one molecule's ligand exchanges in r²SCAN+rVV10 released this share of a whole cycle's measured heat, which includes the film's condensation: 72% for Al₂O₃. RPBE has no dispersion term, so can put a state that dispersion binds, as it does a large adsorbed molecule, far too high. The methods' agreement is therefore also counted without it. A value “on a cluster” is a hybrid's on the slab, corrected to the named method on a cluster that is cut from it, and so isn't independent of that hybrid's."], "members": [{"member": "0", "note": "Its own record lists a doubt.", "r²SCAN+rVV10": 0.62, "CCSD(T) on a cluster": 0.57, "HSE06-D3(BJ)": 0.71, "rev-vdW-DF2": 0.65, "RPBE": 1.28, "ωB97M-V": 0.64}, {"member": "1", "note": "Its own record lists a doubt. Its step draws two distant sites together, and its energies may be far lower at a closer pair. Its largest rise ends at a product far above its lowest. Its saddle is very loose, or another motion's.", "r²SCAN+rVV10": 1.62, "CCSD(T) on a cluster": 1.56, "HSE06-D3(BJ)": 1.6, "rev-vdW-DF2": 1.54, "RPBE": 1.55, "ωB97M-V": 1.52}], "agreement": {"margin": 0.03, "all methods but CCSD(T) on a cluster and RPBE": {"on_each_member's_sign": {"agree": 2, "disagree": 0}, "on_each_pair's_order": {"agree": 1, "disagree": 0}}, "all methods": {"on_each_member's_sign": {"agree": 2, "disagree": 0}, "on_each_pair's_order": {"agree": 1, "disagree": 0}}, "HSE06-D3(BJ) against r²SCAN+rVV10": {"on_each_member's_sign": {"agree": 2, "disagree": 0}, "on_each_pair's_order": {"agree": 1, "disagree": 0}, "mean_difference": 0.035, "mean_absolute_difference_as_percent_of_the_mean_size": 4.9, "mean_absolute_difference_in_changes_between_members_as_percent_of_their_mean_size": 11.0}, "rev-vdW-DF2 against r²SCAN+rVV10": {"on_each_member's_sign": {"agree": 2, "disagree": 0}, "on_each_pair's_order": {"agree": 1, "disagree": 0}, "mean_difference": -0.025, "mean_absolute_difference_as_percent_of_the_mean_size": 4.9, "mean_absolute_difference_in_changes_between_members_as_percent_of_their_mean_size": 11.0}, "ωB97M-V against r²SCAN+rVV10": {"on_each_member's_sign": {"agree": 2, "disagree": 0}, "on_each_pair's_order": {"agree": 1, "disagree": 0}, "mean_difference": -0.04, "mean_absolute_difference_as_percent_of_the_mean_size": 5.4, "mean_absolute_difference_in_changes_between_members_as_percent_of_their_mean_size": 12.0}, "CCSD(T) on a cluster against r²SCAN+rVV10": {"on_each_member's_sign": {"agree": 2, "disagree": 0}, "on_each_pair's_order": {"agree": 1, "disagree": 0}, "mean_difference": -0.055, "mean_absolute_difference_as_percent_of_the_mean_size": 4.9, "mean_absolute_difference_in_changes_between_members_as_percent_of_their_mean_size": 1.0}, "RPBE against r²SCAN+rVV10": {"on_each_member's_sign": {"agree": 2, "disagree": 0}, "on_each_pair's_order": {"agree": 1, "disagree": 0}, "mean_difference": 0.295, "mean_absolute_difference_as_percent_of_the_mean_size": 32.6, "mean_absolute_difference_in_changes_between_members_as_percent_of_their_mean_size": 73.0}}}, {"quantity": "the reaction energy, in eV", "methods_and_checks": ["Plane-wave PAW DFT on slabs in the DFT code, with no zero-point terms. A learned potential proposed the structures, r²SCAN+rVV10 converged them, and any other method is a single point on those. This sort of step missed our check against measurements. Against 4 measured apparent activation energies, of silanes with silica's OH and of water with Al–CH₃, with zero-point terms added, r²SCAN+rVV10 was off by 0.27 eV on average (31% of their mean size), and too low in 2. On the same structures the error was 0.26 eV (30%) in HSE06-D3(BJ), 0.28 eV (33%) in rev-vdW-DF2, 0.48 eV (56%) in RPBE. Of 5 differences over 0.3 eV between those cases, r²SCAN+rVV10 had the right sign in 3, and was off by 0.45 eV (55%) on average. One reference was measured in supercritical CO₂, and one is our slope through two measured rates. No barrier of a metal precursor, or on a nitride, was checked. As a rough test of energies, one molecule's ligand exchanges in r²SCAN+rVV10 released this share of a whole cycle's measured heat, which includes the film's condensation: 72% for Al₂O₃. RPBE has no dispersion term, so can put a state that dispersion binds, as it does a large adsorbed molecule, far too high. The methods' agreement is therefore also counted without it. A value “on a cluster” is a hybrid's on the slab, corrected to the named method on a cluster that is cut from it, and so isn't independent of that hybrid's."], "members": [{"member": "0", "note": "Its own record lists a doubt.", "r²SCAN+rVV10": -0.33, "CCSD(T) on a cluster": -0.46, "HSE06-D3(BJ)": -0.55, "rev-vdW-DF2": -0.28, "RPBE": 0.59, "ωB97M-V": -0.42}, {"member": "1", "note": "Its own record lists a doubt. Its step draws two distant sites together, and its energies may be far lower at a closer pair. Its largest rise ends at a product far above its lowest.", "r²SCAN+rVV10": 0.84, "HSE06-D3(BJ)": 0.72, "rev-vdW-DF2": 0.83, "RPBE": 1.05, "ωB97M-V": 0.71}], "agreement": {"margin": 0.03, "all methods but CCSD(T) on a cluster and RPBE": {"on_each_member's_sign": {"agree": 2, "disagree": 0}, "on_each_pair's_order": {"agree": 1, "disagree": 0}}, "all methods": {"on_each_member's_sign": {"agree": 1, "disagree": 1}, "on_each_pair's_order": {"agree": 1, "disagree": 0}}, "HSE06-D3(BJ) against r²SCAN+rVV10": {"on_each_member's_sign": {"agree": 2, "disagree": 0}, "on_each_pair's_order": {"agree": 1, "disagree": 0}, "mean_difference": -0.17, "mean_absolute_difference_as_percent_of_the_mean_size": 29.1, "mean_absolute_difference_in_changes_between_members_as_percent_of_their_mean_size": 8.5}, "rev-vdW-DF2 against r²SCAN+rVV10": {"on_each_member's_sign": {"agree": 2, "disagree": 0}, "on_each_pair's_order": {"agree": 1, "disagree": 0}, "mean_difference": 0.02, "mean_absolute_difference_as_percent_of_the_mean_size": 5.1, "mean_absolute_difference_in_changes_between_members_as_percent_of_their_mean_size": 5.1}, "ωB97M-V against r²SCAN+rVV10": {"on_each_member's_sign": {"agree": 2, "disagree": 0}, "on_each_pair's_order": {"agree": 1, "disagree": 0}, "mean_difference": -0.11, "mean_absolute_difference_as_percent_of_the_mean_size": 18.8, "mean_absolute_difference_in_changes_between_members_as_percent_of_their_mean_size": 3.4}, "RPBE against r²SCAN+rVV10": {"on_each_member's_sign": {"agree": 1, "disagree": 1}, "on_each_pair's_order": {"agree": 1, "disagree": 0}, "mean_difference": 0.565, "mean_absolute_difference_as_percent_of_the_mean_size": 96.6, "mean_absolute_difference_in_changes_between_members_as_percent_of_their_mean_size": 60.7}}}]}